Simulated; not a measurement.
{"formula": "TlIn3Br4", "space_group": "Cmmm", "property": "spin–orbit splittings at the band edges", "method": {"name": "r²SCAN with spin–orbit coupling", "program": "dft", "known_error": "In our tests on 11 semiconductors with no atom heavier than tellurium, r²SCAN's split-off energies were typically 5% under the measured ones (in Carrier and Wei, arXiv:cond-mat/0403409), while its gaps are usually too narrow, and its spin splittings have had only one test against measurement (Sakano et al., arXiv:1205.3005)."}, "notes": ["The bands, and so the gap, were made self-consistent with spin–orbit coupling, with no atom moved.", "The crystal has an inversion, which with time reversal keeps every level twofold, so no band's spins are split.", "Coordinates of k are in the reciprocal axes of the conventional cell.", "The remaining notes are on the crystal's structure and ground state.", "Without spin–orbit coupling, the gap in r²SCAN+rVV10 of a halide of Tl or Pb is typically about 10% too narrow.", "With spin–orbit coupling a gap in r²SCAN+rVV10 is usually too narrow, so it needn't be nearer the real one than the gap without."], "structure": {"cell": {"a": 9.277, "b": 13.128, "c": 4.645}, "sites": [["Tl", "2a", 0, 0, 0], ["In", "2b", 0.5, 0, 0], ["In", "4f", 0.25, 0.25, 0.5], ["Br", "4h", 0.2516, 0, 0.5], ["Br", "4i", 0, 0.2509, 0]], "relaxed_in": "r²SCAN+rVV10", "starting_structure": "a calculated one from the Alexandria database"}, "values": {"r²SCAN_gap_without_the_coupling_eV": 1.31, "r²SCAN_gap_with_the_coupling_eV": 1.18, "valence_top_at": "zone-boundary point k = (0, 1, 0.5)", "conduction_bottom_at": "Γ", "valence_spin_splitting_meV": 0, "valence_spin_splitting_coefficient_α_eV_Å": 0, "conduction_spin_splitting_meV": 0, "conduction_spin_splitting_coefficient_α_eV_Å": 0}, "ground_state": {"method": "r²SCAN+rVV10", "program": "dft", "energy_above_hull_meV_per_atom": 66, "magnetic_order": "none"}, "notes_on_the_results": {"notes": ["Without the coupling, neither edge is a threefold level that lies clear of the other bands, so no split-off energy is given."]}, "run_times": {"this_property": ["r²SCAN single point, 2 runs (8 atoms): 6 s (32 k-points) and 12 s (128 k-points) on 4 vCPUs (Intel Xeon).", "r²SCAN single point with band energies, 2 runs (8 atoms, 32 k-points): 5 s (bands at 27 k-points) and 14 s (bands at 79 k-points) on 4 vCPUs.", "r²SCAN+SOC single point with band energies (8 atoms, 32 k-points, with a search for the band edges over many further k-points): 14 s on 16 vCPUs (Intel Xeon).", "Together these used 6.2 vCPU-minutes."]}}